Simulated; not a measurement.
{"formula": "AgInTiS3", "space_group": "Cmcm", "property": "elastic stiffness", "method": {"name": "r²SCAN, from the stresses under strains of about 1% with the atoms relaxed, at 0 K", "program": "dft", "known_error": "In our tests of r²SCAN on semiconductors and insulators without moments, the bulk modulus was typically 6% from the measured one (167 crystals), and the shear modulus 4%, mostly too high (57). The strained cells have tetrahedra with Blöchl's correction."}, "notes": ["The constants are the independent ones, in Voigt's notation, with x along a and y in the plane of a and b.", "The first three moduli are a polycrystal's, as Hill's means of Reuss's and Voigt's bounds, and they give the sound speeds and the Debye temperature. The hydrostatic bulk modulus is a single crystal's, in the limit of zero pressure. The minimum conductivity is Cahill's estimate of what vibrations alone would carry in the same solid fully disordered, at high temperature, and isn't the crystal's.", "An elastically stable crystal can still have unstable vibrations.", "The remaining notes are on the crystal's structure and ground state.", "r²SCAN puts Cu's and Ag's filled d levels too high, so such a compound's gap is typically 0.6 to 1.1 eV too narrow, and can close."], "values": {"bulk_modulus_GPa": 57.7, "shear_modulus_GPa": 26.0, "young_modulus_GPa": 67.8, "poisson_ratio": 0.3, "elastically_stable": true, "elastic_constants_GPa": {"C11": 110, "C12": 29.8, "C13": 30.0, "C22": 65.9, "C23": 55.7, "C33": 144, "C44": 19.2, "C55": 30.0, "C66": 22.4}, "density_g_per_cm3": 4.7, "hydrostatic_bulk_modulus_GPa": 54.2, "bulk_modulus_bounds_GPa": [54.2, 61.2], "shear_modulus_bounds_GPa": [24.0, 27.9], "universal_anisotropy_index": 0.94, "bulk_over_shear_modulus": 2.22, "young_moduli_along_x_y_z_GPa": [96.3, 41.1, 96.3], "linear_compressibilities_along_x_y_z_per_TPa": [5.61, 11.5, 1.32], "longitudinal_sound_speed_km_per_s": 4.43, "transverse_sound_speed_km_per_s": 2.35, "mean_sound_speed_km_per_s": 2.63, "debye_temperature_K": 281, "minimum_lattice_thermal_conductivity_W_per_m_K": 0.66}, "structure": {"cell": {"a": 3.495, "b": 15.284, "c": 9.709}, "sites": [["Ag", "4c", 0, 0.3066, 0.25], ["In", "4c", 0, 0.6625, 0.25], ["Ti", "4a", 0, 0, 0], ["S", "4c", 0, 0.0356, 0.25], ["S", "8f", 0, 0.3915, 0.0318]], "relaxed_in": "r²SCAN", "starting_structure": "a calculated one from the Open Quantum Materials Database"}, "ground_state": {"method": "r²SCAN", "program": "dft", "energy_above_hull_meV_per_atom": 97, "magnetic_order": "none"}, "run_times": {"this_property": ["r²SCAN relaxation in a fixed cell for the elastic constants, 7 runs (12 atoms, 2,527 k-points): from 41 s (3 steps) to 86 s (6 steps) on 16 vCPUs (AMD EPYC), summing to 8.2 min.", "r²SCAN single point for the elastic constants (12 atoms, 2,527 k-points): 33 s on 16 vCPUs (AMD EPYC).", "Together these used 2.3 vCPU-hours."]}}